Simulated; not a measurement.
{"formula": "Pd2Si", "space_group": "P4/nmm", "property": "surface energy and work function", "of": {"face": "(1 0 0)", "termination": "Pd2Si, with Pd2Si at 1.88 Å beneath it as cut"}, "method": {"name": "r²SCAN on a slab", "program": "dft", "known_error": "In our r²SCAN tests, work functions were 0.2 eV too low on average and up to 0.7 (37 faces of 16 crystals), and five elements' mean surface energies within 21% of measurement; compounds' are untested."}, "notes": ["The surface stress is rough: in our test on one face of a metal, it went from 0.8 to 1.9 N/m with the mesh and the thickness.", "The cut breaks 25.7 Pd–Pd (2.66 to 3.08 Å) and 25.7 Pd–Si (2.45 to 2.76 Å) bonds per nm², for the two new faces together.", "The slab is bare and stoichiometric. A learned potential (PET-OMat) chose its cut and starting positions, from which r²SCAN relaxed it. A reconstruction may have been missed, and no other thickness was tried."], "values": {"surface_energy_J_per_m2": 1.37, "work_function_eV": 4.59, "tensile_surface_stress_averaged_over_directions_N_per_m": 0.4, "outer_atoms_move_out_from_slab_middle_A": {"Pd": {"least": -0.45, "greatest": 0.12}, "Si": -0.11}}, "measured": ["Measured on Pd2Si (P-62m): work function 5.1 eV (approximate mid-value of reported values).", "Measured on Pd2Si (P-62m): work function 5.1 eV."], "structure": {"origin_choice": 2, "cell": {"a": 3.756, "c": 6.209}, "sites": [["Pd", "2a", 0.75, 0.25, 0], ["Pd", "2c", 0.25, 0.25, 0.375], ["Si", "2c", 0.25, 0.25, 0.7465]], "relaxed_in": "r²SCAN", "starting_structure": "a calculated one from the Alexandria database", "slab": {"atoms": 24, "thickness_A": 15.0, "surface_cell": {"a": 3.76, "b": 6.21, "gamma": 90.0}}}, "ground_state": {"method": "r²SCAN", "program": "dft", "energy_above_hull_meV_per_atom": 62, "magnetic_order": "none"}, "notes_on_the_results": {"notes": ["Another cut of this face gives 1.38 J/m².", "The remaining notes are on the crystal's structure and ground state.", "The crystal lies 62 meV per atom above another structure of this formula, a measured one (COD 9017376) in space group P-62m."]}, "run_times": {"this_property": ["The learned potential PET-OMat, first guess at the structure, which DFT may not use (6 atoms): 7 s on 4 vCPUs (Intel Xeon).", "The learned potential PET-OMat, screening and relaxations of candidate slabs, 3 runs (at most 112 atoms): from 42 s (1 face) to 4.8 min (12 faces) on 16 vCPUs (AMD EPYC), summing to 6.2 min.", "r²SCAN relaxation in a fixed cell, 4 runs (cell with vacuum): from 27 s (24 atoms, 60 k-points, 5 steps) to 62 s (48 atoms, 30 k-points, 5 steps) on 16 vCPUs (AMD EPYC), summing to 2.7 min.", "r²SCAN single point, 6 runs: from 12 s (12 atoms, 11×11×11 k-mesh) to 80 s (48 atoms, 75 k-points, cell with vacuum) on 16 vCPUs (AMD EPYC), summing to 4.2 min.", "r²SCAN single point, 2 runs (6 atoms): 26 s (2,430 k-points) and 96 s (3,267 k-points) on 4 vCPUs (AMD EPYC).", "Together these used 3.6 vCPU-hours.", "These runs were for 4 cuts of its faces together."]}}